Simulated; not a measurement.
{"formula": "HgTe", "space_group": "P3_221", "property": "point defect", "of": {"defect": "F on Te's site"}, "method": {"name": "r²SCAN+rVV10 supercell at one k-point, searched from several starting structures in PBEsol, corrected for its size, and set against HSE06's band edges", "program": "VASP 6.6.1, with our DFT code for the band edges and the permittivity, and pydefect 0.10.1 for the correction", "known_error": "Twenty donors' levels were 0.15 eV from measured ones on average, but the seven deeper than 0.1 eV were 0.4 off and the worst 1.4; formation energies were 0.5 eV off for Schottky and Frenkel pairs, nearly all in halides, and a like calculation of neutral oxygen vacancies was 0.8 eV off."}, "notes": ["Charges from +1 to −1 were calculated, in a supercell of 54 atoms whose images lie 13.0 Å apart. There, at one mean-value k-point, away from Γ, VASP relaxed nine defect structures with PBEsol, and then, with r²SCAN+rVV10, the best at each charge that the defect held. A relaxation stops, often at its first step in the second functional, once it is predicted to gain under 4 meV more in the first or 8 meV in the second, and that gain is counted. One that runs out of steps may have up to 50 meV left. The size correction (after Kumagai and Oba) uses a static permittivity of 28 to 42 by axis.", "F₂ is taken as no richer than at 1000 K and 1 bar, and all else is at 0 K.", "Only the nearest neighbours are listed, so longer bonds may be left out.", "The remaining notes are on the crystal's structure and ground state.", "Without spin–orbit coupling, a narrow gap in r²SCAN+rVV10 of a compound of Sb, Te, Hg or Tl can be too wide as well as too narrow."], "values": {"host_band_gap_eV": 0.95, "stable_charges": [1, -1], "transition_levels": [{"charges": "+1/-1", "above_valence_band_eV": 0.41, "below_conduction_band_eV": 0.54}], "formation_energy_with_fermi_level_at_valence_band_top_eV": {"+1": 0.36, "0": 1.18, "-1": 1.19}, "formation_energy_with_fermi_level_in_mid_gap_eV": 0.71, "growth_for_these_energies": {"favours_the_defect": "most", "chemical_potentials_from_elements_at_0_K_eV": {"F": -2.76, "Te": -0.3}, "in_equilibrium_with": ["elemental Hg", "solid TeF₄ from the Materials Project"]}}, "structure": {"cell": {"a": 4.558, "c": 10.284}, "sites": [["Hg", "3a", 0.3374, 0, "2/3"], ["Te", "3b", 0.4695, 0, "1/6"]], "relaxed_in": "r²SCAN+rVV10", "starting_structure": "a calculated one from the Materials Project"}, "ground_state": {"method": "r²SCAN+rVV10", "program": "our DFT code", "energy_above_hull_meV_per_atom": 9, "magnetic_order": "none"}, "notes_on_the_results": {"notes": ["Aligned by the mean electrostatic potential, HSE06's valence-band top lies 0.18 eV below r²SCAN+rVV10's, and its conduction-band bottom 0.11 eV above r²SCAN+rVV10's, whose gap is 0.66 eV with the supercell's settings. These values leave out spin–orbit coupling, which narrows the ground state's gap by 0.04 eV. Unless it is said below, a deep level stays put while those edges move, so its depth changes by that edge's shift.", "The level (+1/−1) takes more than one electron at once (negative U), and there the charge 0 lies 0.40 eV higher.", "At a charge of +1, it has 2 Hg at 2.32 Å, where Te had 4 Hg at 2.73 to 3.19 Å (of which 2 Hg are now 3.84 Å away), and lies 1.2 Å off the site. At a charge of −1, it has 4 Hg at 2.45 to 2.97 Å, where Te had 4 Hg at 2.73 to 3.19 Å (of which 2 Hg are now 3.31 to 4.13 Å away), and lies 1.3 Å off the site, and one Hg atom has moved 1.3 Å off its site.", "The remaining notes are on the crystal's structure and ground state.", "The crystal lies 9 meV per atom above another structure of this formula, a measured one (COD 1537778) in space group F-43m."]}, "run_times": {"this_property": ["Our DFT code, r²SCAN single point, 2 runs (6 atoms): 9 s (75 k-points) and 18 s (243 k-points) on 4 vCPUs (Intel Xeon Platinum 8488C).", "Our DFT code, r²SCAN single point with band energies, 3 runs (6 atoms, 144 k-points): from 12 s (bands at 18 k-points) to 29 s (bands at 113 k-points) on 4 vCPUs, summing to 59 s.", "Our DFT code, HSE06 single point with band energies (6 atoms, 108 k-points, bands at 4 k-points): 56 s on 16 vCPUs (AMD EPYC).", "Our DFT code, r²SCAN DFPT Γ-point phonons, permittivity and Born charges with their ground state (6 atoms, 144 k-points, 576-point k-mesh for the density and further k-points of its own for the field's response): 76 s on 16 vCPUs (AMD EPYC).", "pydefect, finite-size charge corrections, 8 runs: 2 to 3 s each on 4 vCPUs (AMD EPYC), summing to 18 s.", "Its runs, timed or not, include those on the perfect crystal, and any on an element, but not those behind its hull of competing phases."]}}